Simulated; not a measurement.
{"formula": "LaCo2Si", "space_group": "P6_3/mmc", "property": "Bader charges", "method": {"name": "r²SCAN, with Bader's analysis of the density", "program": "our DFT code", "known_error": "In our tests on over 100 crystals, our DFT code's and VASP's mean charges of an element differed by 0.01 e in the median, and by about 0.3 e at most, in perchlorates, where our DFT code's match a calculation with all the electrons."}, "notes": ["A Bader charge is not an oxidation state: in a salt it's usually smaller, and in an alloy it also counts how the atoms share the space.", "Our own script averages the atoms' charges, and gives any maximum of the density on a bond between two like atoms of a non-metal or metalloid to those atoms.", "Electrons between the atoms, as in an electride, count as an atom's unless the density has a maximum there.", "The remaining notes are on the crystal's structure and ground state.", "r²SCAN puts the magnetic metals Cr, Fe and Co too low in energy beside many of their compounds, so one that has been made can seem unstable, most of all where that element is among its competing phases.", "r²SCAN can give a metal moments that are too large, or that the real one lacks, and can choose the wrong order."], "values": {"mean_charges_e": {"La": 1.34, "Co": -0.43, "Si": -0.47}, "mean_basin_volumes_Å3": {"La": 24.8, "Co": 15.1, "Si": 19.2}}, "structure": {"cell": {"a": 4.072, "c": 10.32}, "sites": [["La", "2c", "1/3", "2/3", 0.25], ["Co", "4f", "1/3", "2/3", 0.5208], ["Si", "2a", 0, 0, 0]], "relaxed_in": "r²SCAN", "starting_structure": "a calculated one from the Alexandria database"}, "ground_state": {"method": "r²SCAN", "program": "our DFT code", "energy_above_hull_meV_per_atom": 102, "magnetic_order": "ferromagnetic"}, "run_times": {"this_property": ["Our DFT code, r²SCAN single point with Bader charges (8 atoms, 720 k-points, spin-polarised): 95 s on 4 vCPUs (Intel Xeon)."]}}